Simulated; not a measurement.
{"formula": "SrInAlGe2", "space_group": "P3m1", "property": "Bader charges", "method": {"name": "r²SCAN, with Bader's analysis of the density", "program": "our DFT code", "known_error": "In our tests on over 100 crystals, our DFT code's and VASP's mean charges of an element differed by 0.01 e in the median, and by about 0.3 e at most, in perchlorates, where our DFT code's match a calculation with all the electrons."}, "notes": ["Sites are numbered by element in the order of the structure's list, and are given only where an element's atoms differ by 0.05 e or more.", "A Bader charge is not an oxidation state: in a salt it's usually smaller, and in an alloy it also counts how the atoms share the space.", "Our own script averages the atoms' charges, and gives any maximum of the density on a bond between two like atoms of a non-metal or metalloid to those atoms.", "Electrons between the atoms, as in an electride, count as an atom's unless the density has a maximum there."], "structure": {"cell": {"a": 4.375, "c": 7.55}, "sites": [["Sr", "1a", 0, 0, 0], ["In", "1b", "1/3", "2/3", 0.3723], ["Al", "1c", "2/3", "1/3", 0.6337], ["Ge", "1b", "1/3", "2/3", 0.7392], ["Ge", "1c", "2/3", "1/3", 0.2648]], "relaxed_in": "r²SCAN", "starting_structure": "a calculated one from the Open Quantum Materials Database"}, "values": {"mean_charges_e": {"Sr": 1.4, "In": 0.38, "Al": 1.49, "Ge": -1.63}, "charges_of_unlike_sites_e": {"Ge1": -1.99, "Ge2": -1.28}, "mean_basin_volumes_Å3": {"Sr": 20.0, "In": 23.6, "Al": 12.5, "Ge": 34.5}}, "ground_state": {"method": "r²SCAN", "program": "our DFT code", "energy_above_hull_meV_per_atom": 36, "magnetic_order": "none"}, "run_times": {"this_property": ["Our DFT code, r²SCAN single point with Bader charges (5 atoms, 847 k-points): 17 s on 4 vCPUs (AMD EPYC)."]}}